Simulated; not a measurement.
{"formula": "KTlCuCl3", "space_group": "Cmcm", "property": "Bader charges", "method": {"name": "r²SCAN+rVV10, with Bader's analysis of the density", "program": "our DFT code", "known_error": "In our tests on over 100 crystals, our DFT code's and VASP's mean charges of an element differed by 0.01 e in the median, and by about 0.3 e at most, in perchlorates, where our DFT code's match a calculation with all the electrons."}, "notes": ["A Bader charge is not an oxidation state: in a salt it's usually smaller, and in an alloy it also counts how the atoms share the space.", "Our own script averages the atoms' charges, and gives any maximum of the density on a bond between two like atoms of a non-metal or metalloid to those atoms.", "The values leave out spin–orbit coupling.", "The remaining notes are on the crystal's structure and ground state.", "r²SCAN binds monovalent Cu in halides too weakly against divalent Cu and the metal, by 0.3 to 0.5 eV for each Cu atom in our tests against measurement. So it makes the real CuCl, CuBr and CuI unstable, and halides with less Cu too stable.", "r²SCAN+rVV10 puts Cu's and Ag's filled d levels too high, so such a compound's gap is typically 1 to 2 eV too narrow, and can close.", "With spin–orbit coupling a gap in r²SCAN+rVV10 is usually too narrow, so it needn't be nearer the real one than the gap without."], "caution": "The crystal's structure or ground state is in some doubt; see the notes after the results.", "values": {"mean_charges_e": {"K": 0.86, "Tl": 0.69, "Cu": 0.63, "Cl": -0.73}, "mean_basin_volumes_Å3": {"K": 20.8, "Tl": 27.9, "Cu": 13.8, "Cl": 29.5}}, "structure": {"cell": {"a": 3.949, "b": 20.653, "c": 7.402}, "sites": [["K", "4c", 0, 0.1766, 0.25], ["Tl", "4c", 0, 0.9815, 0.25], ["Cu", "4c", 0, 0.3559, 0.25], ["Cl", "4c", 0, 0.7909, 0.25], ["Cl", "8f", 0, 0.4087, 0.5193]], "relaxed_in": "r²SCAN+rVV10", "starting_structure": "a calculated one, made by putting other elements into a structure from the Materials Project or the Crystallography Open Database and relaxing it with the learned potential PET-OMat"}, "ground_state": {"method": "r²SCAN+rVV10", "program": "our DFT code", "energy_above_hull_meV_per_atom": 10, "magnetic_order": "none"}, "notes_on_the_results": {"notes": ["The remaining notes are on the crystal's structure and ground state.", "The crystal's strongest bonds, judged by their lengths, formed layers before its relaxation, and now form a three-dimensional network."]}, "run_times": {"this_property": ["Our DFT code, r²SCAN+rVV10 single point with Bader charges (12 atoms, 120 k-points): 16 s on 4 vCPUs (AMD EPYC)."]}}